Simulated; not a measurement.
{"formula": "Sc3InB4", "space_group": "Pmmm", "property": "relaxed structure and formation energy", "method": {"name": "r²SCAN", "program": "dft", "known_error": "On alloys and other crystals with few anions or none in our tests, it missed measured formation enthalpies by 0.05 eV per atom and volumes by 1.5% on average. Its competing phases and elements may have used any of our builds. Put on one zero, their energies agreed within 0.13 meV per atom in nine of ten, but about one magnetic run in fifty ended in another state."}, "notes": ["A learned potential took the relaxation's first steps, and DFT finished it. No distortion of lower symmetry was looked for, except any that an order of spins or orbitals brings, so the crystal may be unstable against one.", "The hull is built from a list of measured and predicted phases of these elements, in the same method. Most of those were relaxed by a learned potential and then loosely by DFT, which in a few left the potential's cell as it was.", "In our tests the cohesive energies of 22 transition metals missed by 0.4 eV per atom on average, and a compound carries its elements' errors in proportion.", "The states at the Fermi level are averaged over about 0.1 eV.", "A label such as Sc1 counts that element's sites, in the structure's order.", "Our list of phases has no other structure of this formula, so none was compared."], "structure": {"cell": {"a": 3.17, "b": 3.57, "c": 9.108}, "sites": [["Sc", "1a", 0, 0, 0], ["Sc", "2s", 0.5, 0, 0.2936], ["In", "1g", 0, 0.5, 0.5], ["B", "2r", 0, 0.5, 0.1915], ["B", "2t", 0.5, 0.5, 0.1005]], "relaxed_in": "r²SCAN", "before_relaxation": {"source": "a calculated one from the Open Quantum Materials Database", "space_group": "Pmmm", "cell": {"a": 3.166, "b": 3.564, "c": 9.13}, "sites": [["Sc", "1a", 0, 0, 0], ["Sc", "2s", 0.5, 0, 0.2927], ["In", "1g", 0, 0.5, 0.5], ["B", "2r", 0, 0.5, 0.191], ["B", "2t", 0.5, 0.5, 0.1004]]}}, "values": {"formation_energy_eV_per_atom": -0.736, "energy_above_hull_meV_per_atom": 80, "cohesive_energy_eV_per_atom": 5.64, "band_gap_eV": 0.0, "states_at_fermi_level_per_eV_per_atom": 0.36, "unenhanced_sommerfeld_coefficient_mJ_per_K2_per_mol_of_atoms": 0.86, "density_g_per_cm3": 4.72, "volume_Å3_per_atom": 12.89, "magnetic_order": "none", "dimensions_of_bonding": 3, "is_polar": false, "nearest_neighbours_Å": {"B–B": 1.79, "Sc–B": 2.5, "In–B": 2.81}, "neighbours": {"Sc1": "12 B (4 at 2.50 and 8 at 2.56 Å) and 8 Sc (4 at 3.11, 2 at 3.17 and 2 at 3.57 Å)", "Sc2": "6 B (2 at 2.51 and 4 at 2.56 Å), 4 In at 3.04 Å and 6 Sc (2 at 3.11, 2 at 3.17 and 2 at 3.57 Å)", "In": "2 B at 2.81 Å, 8 Sc at 3.04 Å and 4 In (2 at 3.17 and 2 at 3.57 Å)", "B1": "2 B at 1.79 Å (125° apart), 6 Sc (2 at 2.50 and 4 at 2.56 Å) and 1 In at 2.81 Å", "B2": "3 B (2 at 1.79 and 1 at 1.83 Å) and 6 Sc (2 at 2.51 and 4 at 2.56 Å)"}, "lowest_mixture_of_other_formulas": [{"formula": "ScB2", "space_group": "P6/mmm", "share_of_atoms": 0.75, "formation_energy_eV_per_atom": -0.903, "structure_is_from": "the Materials Project"}, {"formula": "ScIn", "space_group": "P4/mmm", "share_of_atoms": 0.25, "formation_energy_eV_per_atom": -0.556, "structure_is_from": "the Materials Project"}], "energy_above_that_mixture_meV_per_atom": 80}, "notes_on_the_results": {"notes": ["The formation energy is relative to hcp Sc (ferromagnetic in r²SCAN, unlike the real metal; the moments lower that metal by about 40 meV per Sc atom), tetragonal In and α-rhombohedral B.", "No lower state came from starting with parallel or opposed spins."]}, "run_times": {"relaxation_and_ground_state": ["The learned potential PET-MAD, first guess at the structure, which DFT may not use (8 atoms): 13 s on 4 vCPUs (Intel Xeon).", "r²SCAN single point, 9 runs (8 atoms): from 8 s (324 k-points, light settings) to 18 s (324 k-points, spin-polarised, light settings) on 4 vCPUs, summing to 1.9 min.", "r²SCAN single point, 4 runs (16 atoms, spin-polarised, light settings): from 7 s (162 k-points) to 9 s (160 k-points) on 16 vCPUs, summing to 32 s.", "r²SCAN relaxation (8 atoms, 378 k-points, 6 steps): 7 s on 16 vCPUs (AMD EPYC).", "r²SCAN single point with band energies (8 atoms, 432 k-points, bands at 366 k-points): 6 s on 16 vCPUs (AMD EPYC).", "Together these used 21 vCPU-minutes."]}}